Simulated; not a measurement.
{"formula": "GaAlF6", "space_group": "R-3", "property": "large polarons", "method": {"name": "r²SCAN, by Fröhlich's model and Feynman's solution of it, from the band masses, the Born charges and the vibrations at Γ", "program": "dft", "known_error": "In our tests on six simple semiconductors and halides, the electrons' coupling lay within 20% of the value that follows from measurements in five (listed by Devreese, arXiv:cond-mat/0004497) and was half of it in CuCl (whose measured phonon we took from memory), and holes, edges of d or f bands and compounds of Pb, Bi or Po weren't tested."}, "notes": ["Masses are in electron masses, at the polar phonons' energy from each band edge, and α is the Fröhlich coupling. The model leaves out short-range forces, which can trap a carrier whatever its α.", "Here k is in the reciprocal vectors of the cell that is given.", "The remaining notes are on the crystal's structure and ground state.", "The gap of a halide in r²SCAN is typically 25 to 35% too narrow, by our tests."], "structure": {"cell": {"a": 4.903, "c": 12.792}, "sites": [["Ga", "3a", 0, 0, 0], ["Al", "3b", 0, 0, 0.5], ["F", "18f", 0.0082, 0.3986, 0.2481]], "relaxed_in": "r²SCAN", "starting_structure": "a calculated one from the Alexandria database"}, "values": {"electron_frohlich_coupling": 3.26, "electron_polaron_binding_meV": 233, "electron_polaron_mass_m_e": 1.2, "hole_frohlich_coupling": 12.7, "hole_polaron_binding_meV": null, "hole_polaron_mass_m_e": null, "mean_longitudinal_polar_phonon_meV": 68}, "ground_state": {"method": "r²SCAN", "program": "dft", "energy_above_hull_meV_per_atom": 4, "magnetic_order": "none"}, "notes_on_the_results": {"notes": ["ε∞ is 2.07 and ε₀ is 5.36, and 1/ε∞ − 1/ε₀, as a mean over directions, is 0.297. The longitudinal polar modes that screen most lie between 41 and 93 meV.", "Electrons, at Γ: the conductivity mass is 0.58, and α uses ⟨√m⟩² = 0.58. Summed over the polar modes, α is 3.26, and with a mean phonon of 68 meV the length √(ħ/2mω) is 9.8 Å. The polaron is bound by 233 meV, and its mass is 1.2.", "Holes, at Γ: the conductivity mass is 8.9, and α uses ⟨√m⟩² = 8.8, over 2 bands. Summed over the polar modes, α is 12.67, and with a mean phonon of 68 meV the length √(ħ/2mω) is 2.5 Å. The polaron is bound by 1360 meV, and its mass is 5500. With the band's anisotropy, the coupling is taken to add to the polaron's mass as α = 14.17 would in a round band. The bands' mixing, which is left out, would make the polaron heavier. By direction and band, the masses run from about 5.1 to 25 or more, so one mass stands for them only roughly. The polaron's binding and mass count as no value, since so strongly coupled a carrier may well trap itself and hop, which a large polaron's model doesn't describe. Another valley at the zone-boundary point k = (0, 0.5, 1), 0.07 eV further from the gap, is left out."]}, "run_times": {"this_property": ["r²SCAN DFPT Γ-point phonons, permittivity and Born charges with their ground state (8 atoms, 100 k-points, further k-points of its own for the field's response): 11 s on 16 vCPUs (AMD EPYC).", "r²SCAN single point with band energies, 4 runs (8 atoms, 100 k-points): from 6 s to 9 s (both of those: bands at 22 k-points) on 4 vCPUs (Intel Xeon), summing to 31 s.", "Together these used 5.0 vCPU-minutes."]}}